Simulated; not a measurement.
{"material": "amorphous Zr₀.₇Ti₀.₃O₁.₄₅N₀.₃₆ on 4H-SiC", "family": "amorphous insulators on GaN and silicon carbide", "design": {"channel": "4H-SiC", "host": "Zr", "guest": "Ti", "share": 0.3, "nitrogen": 0.2}, "what": "one cell of amorphous Zr₀.₇Ti₀.₃O₁.₄₅N₀.₃₆", "formula": "Ti11Zr26N14O53", "method": "Quenched from the melt with the learned potential PET-MAD, which also gave the vibrations, and relaxed with its cell in r²SCAN (our DFT code). The gap with vibrations is from one snapshot, so its difference from the gap at rest is noisy. A gap is at Γ. It passes over one filled level for every 20 anions, and up to as many empty ones that are spread over fewer than ten atoms. The optical permittivity is from r²SCAN in VASP.", "check_against_measurements": {"summary": "Barriers for holes were compared with 18 photoemission values from three groups, mostly of simple oxides on GaN. A change of insulator within one group's values was 0.63 eV off, against 1.03 eV for predicting no change, but among the metal oxides alone it was hardly better than predicting no change. Barriers for electrons failed the same check (1.6 eV off, no better than no change), and oxynitrides, the interface's own dipole and the other properties are unchecked.", "properties": {"barrier for holes": {"bar": "missed, with an error in a change of 0.63 eV, where 0.5 was allowed and predicting no change gives 1.03", "least_change_taken_as_resolved": "0.65 eV"}}, "failed": {"barrier for electrons": "an error in a change of 1.63 eV, against a bar of 0.50 and 1.60 for predicting no change"}}, "known_limit": "Against 12 measured cases on GaN and SiC, ten of this method's conduction edges were within about 0.8 eV, as often high as low. MgO's was about 3 eV too low, and that of an oxide of Al and Ti 1.5 eV too high. So a change in the barrier for electrons between insulators was no better than predicting none.", "caveats": ["By our own rule, a cell is partly crystallised if its cations' strongest Bragg peak is over half a perfect crystal's. Glassy ones have 0.15 to 0.4 of it, and some lie between.", "The hybrid's gaps of these glasses can miss those of real films by about 2 eV either way. Silica's is 9.9 eV against a measured 8.9 (Afanas'ev and Stesmans, 2000), and MgO's barriers on GaN are 2.3 eV for holes and 0.1 for electrons, against a measured 1.2 and 2.8 (Supardan and colleagues, 2019)."], "quench_ps": 13.8, "partly_crystallised": false, "density_g_cm3": 4.932, "optical_permittivity_zz": 5.329, "gap_ev": {"r2scan": 2.787, "hse06": 3.746, "dielectric_dependent_pbe0": 3.977, "dielectric_dependent_pbe0_with_vibrations": 3.911}, "cations": {"Ti": {"anions_around": 5.273, "median_bond_angstrom": 1.969}, "Zr": {"anions_around": 6.5, "median_bond_angstrom": 2.159}}, "largest_force_left_ev_angstrom": 0.028, "structure_from_learned_potential": {"lattice_angstrom": [[11.007, 0.0, 0.0], [0.0, 11.007, 0.0], [0.0, 0.0, 11.007]], "sites_fractional": [["O", 0.5917, 0.8836, 0.046], ["O", 0.8055, 0.3641, 0.4899], ["O", 0.4824, 0.6592, 0.0777], ["O", 0.1996, 0.4667, 0.7838], ["N", 0.4555, 0.2885, 0.3939], ["O", 0.8238, 0.7885, 0.0285], ["Zr", 0.6717, 0.6687, 0.0655], ["Zr", 0.2178, 0.0308, 0.0933], ["Zr", 0.6997, 0.9715, 0.6118], ["O", 0.2606, 0.0961, 0.5427], ["Zr", 0.6605, 0.2984, 0.0616], ["O", 0.6425, 0.2584, 0.8876], ["N", 0.1096, 0.9007, 0.2035], ["Zr", 0.9526, 0.6858, 0.1322], ["Zr", 0.8917, 0.1474, 0.1261], ["O", 0.3286, 0.1849, 0.0538], ["Ti", 0.5197, 0.3006, 0.7915], ["O", 0.6376, 0.7588, 0.2339], ["O", 0.618, 0.7291, 0.8793], ["O", 0.9817, 0.2974, 0.3361], ["Ti", 0.4044, 0.2056, 0.2432], ["Ti", 0.9915, 0.9287, 0.3275], ["Zr", 0.9509, 0.7885, 0.6792], ["O", 0.014, 0.3713, 0.5981], ["N", 0.1538, 0.6669, 0.1096], ["N", 0.399, 0.1755, 0.773], ["Zr", 0.7353, 0.7488, 0.3871], ["O", 0.0194, 0.1224, 0.6424], ["O", 0.172, 0.7093, 0.3602], ["N", 0.0756, 0.1551, 0.1417], ["Ti", 0.2308, 0.7819, 0.2192], ["O", 0.6906, 0.5197, 0.636], ["O", 0.7785, 0.8065, 0.5778], ["O", 0.8418, 0.5931, 0.4392], ["Zr", 0.6924, 0.1033, 0.3416], ["N", 0.3476, 0.8802, 0.1074], ["Ti", 0.3649, 0.5432, 0.7751], ["N", 0.9806, 0.5291, 0.9892], ["O", 0.2749, 0.0888, 0.2676], ["Ti", 0.1284, 0.9977, 0.5575], ["N", 0.0198, 0.6265, 0.5878], ["O", 0.8536, 0.0332, 0.2706], ["O", 0.7783, 0.1162, 0.5171], ["Zr", 0.4125, 0.7315, 0.514], ["Zr", 0.6531, 0.6923, 0.6988], ["Ti", 0.0179, 0.6832, 0.4196], ["Ti", 0.4692, 0.0151, 0.7387], ["O", 0.842, 0.9441, 0.7595], ["O", 0.4904, 0.6021, 0.6876], ["O", 0.2362, 0.4325, 0.0315], ["Zr", 0.0265, 0.0785, 0.8239], ["O", 0.6671, 0.9281, 0.4121], ["Zr", 0.4427, 0.8007, 0.961], ["Zr", 0.2388, 0.7946, 0.7425], ["N", 0.2453, 0.319, 0.2673], ["N", 0.4193, 0.4059, 0.8798], ["O", 0.3958, 0.8054, 0.3458], ["O", 0.2895, 0.3589, 0.5597], ["O", 0.6195, 0.0035, 0.8034], ["O", 0.8356, 0.6601, 0.7452], ["O", 0.0818, 0.722, 0.8162], ["O", 0.4941, 0.3215, 0.1419], ["Zr", 0.1631, 0.4902, 0.211], ["Ti", 0.9428, 0.3832, 0.9176], ["O", 0.9958, 0.5514, 0.2692], ["O", 0.859, 0.4019, 0.7839], ["O", 0.6547, 0.4719, 0.3306], ["Zr", 0.4004, 0.2097, 0.5584], ["O", 0.3669, 0.9085, 0.8245], ["Ti", 0.3292, 0.4145, 0.3915], ["Zr", 0.5834, 0.4718, 0.4937], ["O", 0.1696, 0.489, 0.4113], ["O", 0.2847, 0.8641, 0.5808], ["O", 0.9213, 0.0364, 0.9693], ["O", 0.2763, 0.6386, 0.6365], ["O", 0.5307, 0.0706, 0.5878], ["O", 0.5345, 0.3363, 0.6291], ["Zr", 0.7464, 0.9494, 0.9456], ["O", 0.1845, 0.0689, 0.9088], ["N", 0.5301, 0.0782, 0.254], ["Zr", 0.8326, 0.4442, 0.3151], ["O", 0.5974, 0.6736, 0.4894], ["Zr", 0.4293, 0.4817, 0.0713], ["O", 0.4172, 0.5467, 0.4582], ["O", 0.5415, 0.845, 0.6418], ["O", 0.098, 0.9275, 0.7219], ["O", 0.7992, 0.5825, 0.1675], ["O", 0.7511, 0.2548, 0.2385], ["Zr", 0.1558, 0.4888, 0.5946], ["Zr", 0.9378, 0.2289, 0.5066], ["Zr", 0.1451, 0.5876, 0.9342], ["Zr", 0.2625, 0.2674, 0.9105], ["O", 0.0662, 0.2642, 0.876], ["Ti", 0.1309, 0.1959, 0.2912], ["O", 0.0525, 0.087, 0.4167], ["O", 0.7188, 0.0962, 0.0511], ["N", 0.9096, 0.7795, 0.3019], ["O", 0.6247, 0.4811, 0.0345], ["O", 0.8523, 0.3117, 0.0412], ["Zr", 0.5038, 0.8958, 0.2242], ["O", 0.3427, 0.5264, 0.2334], ["Zr", 0.8706, 0.5013, 0.6279], ["N", 0.0263, 0.8606, 0.4945], ["N", 0.3261, 0.6677, 0.8789]]}, "structure_after_r2scan": {"lattice_angstrom": [[11.241, 0.11, 0.11], [0.11, 10.849, -0.083], [0.11, -0.083, 10.888]], "sites_fractional": [["O", 0.5885, 0.8845, 0.044], ["O", 0.8098, 0.3631, 0.4896], ["O", 0.4835, 0.6602, 0.0785], ["O", 0.205, 0.459, 0.7843], ["N", 0.4549, 0.2892, 0.3929], ["O", 0.8189, 0.7903, 0.0276], ["Zr", 0.6695, 0.6669, 0.0658], ["Zr", 0.2235, 0.0319, 0.0859], ["Zr", 0.7009, 0.9737, 0.6125], ["O", 0.2559, 0.1043, 0.5444], ["Zr", 0.6609, 0.2933, 0.0671], ["O", 0.641, 0.2523, 0.8922], ["N", 0.1104, 0.9045, 0.2015], ["Zr", 0.9478, 0.6852, 0.1282], ["Zr", 0.898, 0.1538, 0.1351], ["O", 0.3309, 0.1833, 0.0501], ["Ti", 0.5204, 0.2953, 0.794], ["O", 0.6341, 0.7583, 0.2346], ["O", 0.616, 0.7201, 0.8786], ["O", 0.9763, 0.2903, 0.3266], ["Ti", 0.4034, 0.2033, 0.2392], ["Ti", 0.9927, 0.9289, 0.3286], ["Zr", 0.9502, 0.7889, 0.6817], ["O", 0.0159, 0.3688, 0.5915], ["N", 0.1457, 0.6682, 0.1042], ["N", 0.3978, 0.175, 0.7732], ["Zr", 0.7356, 0.7445, 0.3843], ["O", 0.014, 0.1217, 0.6433], ["O", 0.167, 0.6984, 0.3474], ["N", 0.08, 0.1573, 0.1382], ["Ti", 0.2252, 0.781, 0.211], ["O", 0.6918, 0.5167, 0.6364], ["O", 0.78, 0.8059, 0.5759], ["O", 0.8464, 0.5923, 0.4397], ["Zr", 0.689, 0.1014, 0.3409], ["N", 0.3461, 0.8762, 0.1056], ["Ti", 0.3662, 0.5414, 0.7692], ["N", 0.977, 0.5358, 0.9798], ["O", 0.276, 0.0878, 0.2636], ["Ti", 0.1307, 0.9971, 0.5595], ["N", 0.0179, 0.6263, 0.5873], ["O", 0.8586, 0.0367, 0.2767], ["O", 0.7766, 0.1169, 0.519], ["Zr", 0.4164, 0.734, 0.5173], ["Zr", 0.655, 0.6913, 0.6961], ["Ti", 0.0162, 0.6798, 0.4174], ["Ti", 0.471, 0.0112, 0.7391], ["O", 0.8351, 0.9436, 0.762], ["O", 0.4905, 0.6024, 0.6824], ["O", 0.2345, 0.4318, 0.0337], ["Zr", 0.0269, 0.0866, 0.8274], ["O", 0.671, 0.9279, 0.4129], ["Zr", 0.4465, 0.7968, 0.9553], ["Zr", 0.2362, 0.7974, 0.7462], ["N", 0.2482, 0.3202, 0.2688], ["N", 0.4192, 0.4067, 0.8796], ["O", 0.3968, 0.807, 0.352], ["O", 0.2996, 0.3684, 0.5649], ["O", 0.6155, 0.0038, 0.8074], ["O", 0.8342, 0.66, 0.744], ["O", 0.0826, 0.7221, 0.8164], ["O", 0.4932, 0.3199, 0.1403], ["Zr", 0.1679, 0.4972, 0.2172], ["Ti", 0.9374, 0.385, 0.9182], ["O", 0.9951, 0.5479, 0.2651], ["O", 0.859, 0.3954, 0.7807], ["O", 0.6591, 0.4742, 0.3351], ["Zr", 0.3991, 0.2081, 0.5597], ["O", 0.3667, 0.908, 0.8265], ["Ti", 0.3341, 0.4167, 0.3917], ["Zr", 0.5813, 0.4712, 0.4971], ["O", 0.1709, 0.4875, 0.4153], ["O", 0.2825, 0.8688, 0.5845], ["O", 0.9198, 0.0416, 0.9696], ["O", 0.2752, 0.639, 0.6369], ["O", 0.5308, 0.0706, 0.5861], ["O", 0.5359, 0.3335, 0.6307], ["Zr", 0.7465, 0.9523, 0.9484], ["O", 0.1853, 0.0724, 0.9039], ["N", 0.5292, 0.0773, 0.2549], ["Zr", 0.8335, 0.4414, 0.312], ["O", 0.6004, 0.6744, 0.491], ["Zr", 0.4314, 0.4824, 0.0691], ["O", 0.421, 0.5511, 0.4536], ["O", 0.5406, 0.8463, 0.6436], ["O", 0.0948, 0.929, 0.7242], ["O", 0.7991, 0.5841, 0.17], ["O", 0.7503, 0.2564, 0.2459], ["Zr", 0.1535, 0.4864, 0.5979], ["Zr", 0.9353, 0.2236, 0.5046], ["Zr", 0.1447, 0.5836, 0.9321], ["Zr", 0.2619, 0.271, 0.908], ["O", 0.0662, 0.271, 0.877], ["Ti", 0.1346, 0.1966, 0.2895], ["O", 0.0585, 0.0865, 0.4157], ["O", 0.7235, 0.097, 0.0655], ["N", 0.9093, 0.7811, 0.3032], ["O", 0.6248, 0.4798, 0.0386], ["O", 0.8505, 0.3177, 0.0483], ["Zr", 0.4978, 0.8933, 0.2234], ["O", 0.3432, 0.5317, 0.2326], ["Zr", 0.8704, 0.4996, 0.6259], ["N", 0.0285, 0.8615, 0.4947], ["N", 0.3237, 0.6662, 0.8785]]}, "run_times": ["r²SCAN and HSE06 on the channel's crystal in our DFT code (8 atoms): 8 s on 16 vCPUs (Intel Xeon).", "melt, quench and vibrations of the glass with PET-MAD, 6 runs (104 atoms): 1,707 to 2,319 s each on 4 vCPUs (AMD EPYC).", "r²SCAN relaxation of the glass in our DFT code, 6 runs (104 atoms): 176 to 435 s each on 16 vCPUs (AMD EPYC, Intel Xeon).", "levels of the glass in our DFT code, once with HSE06 and twice with dielectric-dependent PBE0, 6 runs (104 atoms): 239 to 404 s each on 16 vCPUs (AMD EPYC, Intel Xeon).", "melt and quench of the insulator on the channel with PET-MAD, 10 runs (272 atoms): 849 to 2,613 s each on 16 vCPUs (AMD EPYC, Intel Xeon).", "r²SCAN relaxation of the stack in our DFT code, 10 runs (368 atoms): 229 to 447 s each on 16 vCPUs (Intel Xeon)."]}